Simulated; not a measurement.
{"material": "Sb in Au", "family": "solutes and stacking faults in silver and gold", "design": {"metal": "Au", "solute": "Sb"}, "subject": "A solute's effect on the intrinsic stacking fault of an fcc metal", "method": "The DFT code: r²SCAN with PAW at 420 eV and Gaussian smearing of 0.2 eV, extrapolated to none. Periodic stacks of six close-packed layers of four atoms, with and without an intrinsic fault, have their atoms relaxed in a fixed cell, on a mesh of 15×15×5 k-points, or 17×17×6 in Cu. A solute's volume comes from the stress in a cube of 108 atoms, which the learned potential PET-OMat relaxes first. It has 6×6×6 k-points, or 3×3×3 where a solute off centre leaves too little symmetry, which moved three solutes' volumes by 0.3 to 0.8 Å³. Solutes from Ti to Co, Nb to Ru and Ta to Os are given a starting spin. If PET-OMat finds that a rattle lowers any stack with the solute, all four start from its rattled minima. Those stacks, and the ones with spin in Ag or Au, have 11×11×4 k-points, or 13×13×5 in Cu.", "check_against_measurements": {"summary": "Six pure metals' faults were compared with the medians of electron microscopy's values (among them Cockayne 1971, Stobbs 1971, Jenkins 1972, Carter 1977, Mills 1989 and Balk 2001), and the ratio between two of them was about 30% off. Five solutes' slopes were 1.6 mJ/m² off for each at.%, against 2.7 for predicting no change: Sn in Ag (Ruff 1967), and in Cu, where ours were all steeper, Al (Carter 1977 and others), Mn (Phil. Mag. A 56, 161, 1987), Zn (Howie 1961) and Ge (J. Phys. Soc. Japan 18 Suppl. II, 118, 1963), the last two being single alloys of 8 to 10 at.% that we set against other studies' pure Cu. A sixth, Mg in Al (Kritzinger 1967), whose measured change is within its own error, was missed by 36. Those slopes took the pure metal as the zero. After tests in thicker stacks the third layer replaced it, and the same five are then 0.95 mJ/m² off, which is no fresh test. Differences between solutes were tested only within Cu, while nothing checks a solute in Au or the added volume.", "properties": {"slope of the stacking-fault energy": {"bar": "missed, with an error of 1.6 mJ/m² on five solutes in Cu and Ag, which is just at the bar and beats the 2.7 of predicting no change, though counting an imprecise measurement in Al would make both about 15, and the slope's zero has since been changed", "least_change_taken_as_resolved": "2.4 mJ/m² per at.%"}}}, "limits": "All is at 0 K. The solute takes the place of a metal atom and lies at random, so it doesn't gather at the fault, and whether it would dissolve or precipitate isn't tested. Each solute has six images of itself two bond lengths away in its layer, with their spins parallel. The third layer is the slope's zero, which leaves out whatever the solute does from afar, as by swelling the lattice. For six solutes in Cu, five of them picked since their third layer lay far from the pure metal's value, stacks of twelve layers gave slopes within 1.0 mJ/m² of these with their own farthest layer as the zero, and within 2.6 with the pure metal as the zero. All four slopes that were checked in Cu were 0.4 to 1.2 mJ/m² too negative, so the sign of a slope smaller than that is unsure. A solute with spin starts from one state in each cell, and no lower one is sought. In the DFT code, another start lowered the unrelaxed stack with the solute beside the fault by 0.04 to 0.06 eV for Ti in Ag, by 0.02 for V in Au, and by under 0.01 for six other pairs. There 0.01 eV is 0.4 mJ/m² in the slope, so the sign of Ti's in Ag is unsure.", "values": [{"property": "volume that one dissolved atom adds", "value": 7.195, "unit": "Å³"}, {"property": "stacking-fault energy of the pure metal", "value": 32.428, "unit": "mJ/m²"}, {"property": "slope of the stacking-fault energy", "value": -6.535, "unit": "mJ/m² per at.%"}], "report": "Au is fcc here, with a = 4.124 Å and a bulk modulus of 153 GPa.\nIn the grain, Sb (in place of one Au, 12 neighbours at 2.97 Å and the next at 4.14) changes the volume by +7.19 Å³, or +41% of one Au atom's. The learned potential PET-OMat relaxed that cell, and r²SCAN's forces on it were too small to ask for a further step.\nAt 0 K, the intrinsic stacking fault of pure Au costs 32.4 mJ/m². With Sb as a quarter of the first, second or third layer from the fault, it costs -21.7, 14.2 or 37.1. In so thin a stack the solute's images can shift all three alike, so the third is taken as the zero. A random solution has the first two's differences from it on both sides of the fault, so each at.% changes the fault's energy by -6.54 mJ/m².", "cells": [{"cell": "clean grain", "dft_version": "0.2.0", "k_mesh": [6, 6, 6], "energy_eV": -1421658.4147126144, "stress_GPa": [[-0.0061, 0.0, 0.0], [0.0, -0.0061, 0.0], [0.0, 0.0, -0.0061]], "total_site_moment_bohr_magnetons": 0.0, "start_made_by": "the ideal lattice", "start_angstrom": {"symbols": ["Au", "Au", "Au", "Au", "Au", "Au", "Au", "Au", "Au", "Au", "Au", "Au", "Au", "Au", "Au", "Au", "Au", "Au", "Au", "Au", "Au", "Au", "Au", "Au", "Au", "Au", "Au", "Au", "Au", "Au", "Au", "Au", "Au", "Au", "Au", "Au", "Au", "Au", "Au", "Au", "Au", "Au", "Au", "Au", "Au", "Au", "Au", "Au", "Au", "Au", "Au", "Au", "Au", "Au", "Au", "Au", "Au", "Au", "Au", "Au", "Au", "Au", "Au", "Au", "Au", "Au", "Au", "Au", "Au", "Au", "Au", "Au", "Au", "Au", "Au", "Au", "Au", "Au", "Au", "Au", "Au", "Au", "Au", "Au", "Au", "Au", "Au", "Au", "Au", "Au", "Au", "Au", "Au", "Au", "Au", "Au", "Au", "Au", "Au", "Au", "Au", "Au", "Au", "Au", "Au", "Au", "Au", "Au"], "cell": [[12.3729, 0.0, 0.0], [0.0, 12.3729, 0.0], [0.0, 0.0, 12.3729]], "positions": [[0.0, 0.0, 0.0], [0.0, 2.06215, 2.06215], [2.06215, 0.0, 2.06215], [2.06215, 2.06215, 0.0], [0.0, 0.0, 4.1243], [0.0, 2.06215, 6.18645], [2.06215, 0.0, 6.18645], [2.06215, 2.06215, 4.1243], [0.0, 0.0, 8.2486], [0.0, 2.06215, 10.31075], [2.06215, 0.0, 10.31075], [2.06215, 2.06215, 8.2486], [0.0, 4.1243, 0.0], [0.0, 6.18645, 2.06215], [2.06215, 4.1243, 2.06215], [2.06215, 6.18645, 0.0], [0.0, 4.1243, 4.1243], [0.0, 6.18645, 6.18645], [2.06215, 4.1243, 6.18645], [2.06215, 6.18645, 4.1243], [0.0, 4.1243, 8.2486], [0.0, 6.18645, 10.31075], [2.06215, 4.1243, 10.31075], [2.06215, 6.18645, 8.2486], [0.0, 8.2486, 0.0], [0.0, 10.31075, 2.06215], [2.06215, 8.2486, 2.06215], [2.06215, 10.31075, 0.0], [0.0, 8.2486, 4.1243], [0.0, 10.31075, 6.18645], [2.06215, 8.2486, 6.18645], [2.06215, 10.31075, 4.1243], [0.0, 8.2486, 8.2486], [0.0, 10.31075, 10.31075], [2.06215, 8.2486, 10.31075], [2.06215, 10.31075, 8.2486], [4.1243, 0.0, 0.0], [4.1243, 2.06215, 2.06215], [6.18645, 0.0, 2.06215], [6.18645, 2.06215, 0.0], [4.1243, 0.0, 4.1243], [4.1243, 2.06215, 6.18645], [6.18645, 0.0, 6.18645], [6.18645, 2.06215, 4.1243], [4.1243, 0.0, 8.2486], [4.1243, 2.06215, 10.31075], [6.18645, 0.0, 10.31075], [6.18645, 2.06215, 8.2486], [4.1243, 4.1243, 0.0], [4.1243, 6.18645, 2.06215], [6.18645, 4.1243, 2.06215], [6.18645, 6.18645, 0.0], [4.1243, 4.1243, 4.1243], [4.1243, 6.18645, 6.18645], [6.18645, 4.1243, 6.18645], [6.18645, 6.18645, 4.1243], [4.1243, 4.1243, 8.2486], [4.1243, 6.18645, 10.31075], [6.18645, 4.1243, 10.31075], [6.18645, 6.18645, 8.2486], [4.1243, 8.2486, 0.0], [4.1243, 10.31075, 2.06215], [6.18645, 8.2486, 2.06215], [6.18645, 10.31075, 0.0], [4.1243, 8.2486, 4.1243], [4.1243, 10.31075, 6.18645], [6.18645, 8.2486, 6.18645], [6.18645, 10.31075, 4.1243], [4.1243, 8.2486, 8.2486], [4.1243, 10.31075, 10.31075], [6.18645, 8.2486, 10.31075], [6.18645, 10.31075, 8.2486], [8.2486, 0.0, 0.0], [8.2486, 2.06215, 2.06215], [10.31075, 0.0, 2.06215], [10.31075, 2.06215, 0.0], [8.2486, 0.0, 4.1243], [8.2486, 2.06215, 6.18645], [10.31075, 0.0, 6.18645], [10.31075, 2.06215, 4.1243], [8.2486, 0.0, 8.2486], [8.2486, 2.06215, 10.31075], [10.31075, 0.0, 10.31075], [10.31075, 2.06215, 8.2486], [8.2486, 4.1243, 0.0], [8.2486, 6.18645, 2.06215], [10.31075, 4.1243, 2.06215], [10.31075, 6.18645, 0.0], [8.2486, 4.1243, 4.1243], [8.2486, 6.18645, 6.18645], [10.31075, 4.1243, 6.18645], [10.31075, 6.18645, 4.1243], [8.2486, 4.1243, 8.2486], [8.2486, 6.18645, 10.31075], [10.31075, 4.1243, 10.31075], [10.31075, 6.18645, 8.2486], [8.2486, 8.2486, 0.0], [8.2486, 10.31075, 2.06215], [10.31075, 8.2486, 2.06215], [10.31075, 10.31075, 0.0], [8.2486, 8.2486, 4.1243], [8.2486, 10.31075, 6.18645], [10.31075, 8.2486, 6.18645], [10.31075, 10.31075, 4.1243], [8.2486, 8.2486, 8.2486], [8.2486, 10.31075, 10.31075], [10.31075, 8.2486, 10.31075], [10.31075, 10.31075, 8.2486]]}, "relaxed_by_dft_angstrom": {"symbols": ["Au", "Au", "Au", "Au", "Au", "Au", "Au", "Au", "Au", "Au", "Au", "Au", "Au", "Au", "Au", "Au", "Au", "Au", "Au", "Au", "Au", "Au", "Au", "Au", "Au", "Au", "Au", "Au", "Au", "Au", "Au", "Au", "Au", "Au", "Au", "Au", "Au", "Au", "Au", "Au", "Au", "Au", "Au", "Au", "Au", "Au", "Au", "Au", "Au", "Au", "Au", "Au", "Au", "Au", "Au", "Au", "Au", "Au", "Au", "Au", "Au", "Au", "Au", "Au", "Au", "Au", "Au", "Au", "Au", "Au", "Au", "Au", "Au", "Au", "Au", "Au", "Au", "Au", "Au", "Au", "Au", "Au", "Au", "Au", "Au", "Au", "Au", "Au", "Au", "Au", "Au", "Au", "Au", "Au", "Au", "Au", "Au", "Au", "Au", "Au", "Au", "Au", "Au", "Au", "Au", "Au", "Au", "Au"], "cell": [[12.3729, 0.0, 0.0], [0.0, 12.3729, 0.0], [0.0, 0.0, 12.3729]], "positions": [[0.0, 0.0, 0.0], [0.0, 2.06215, 2.06215], [2.06215, 0.0, 2.06215], [2.06215, 2.06215, 0.0], [0.0, 0.0, 4.1243], [0.0, 2.06215, 6.18645], [2.06215, 0.0, 6.18645], [2.06215, 2.06215, 4.1243], [0.0, 0.0, 8.2486], [0.0, 2.06215, 10.31075], [2.06215, 0.0, 10.31075], [2.06215, 2.06215, 8.2486], [0.0, 4.1243, 0.0], [0.0, 6.18645, 2.06215], [2.06215, 4.1243, 2.06215], [2.06215, 6.18645, 0.0], [0.0, 4.1243, 4.1243], [0.0, 6.18645, 6.18645], [2.06215, 4.1243, 6.18645], [2.06215, 6.18645, 4.1243], [0.0, 4.1243, 8.2486], [0.0, 6.18645, 10.31075], [2.06215, 4.1243, 10.31075], [2.06215, 6.18645, 8.2486], [0.0, 8.2486, 0.0], [0.0, 10.31075, 2.06215], [2.06215, 8.2486, 2.06215], [2.06215, 10.31075, 0.0], [0.0, 8.2486, 4.1243], [0.0, 10.31075, 6.18645], [2.06215, 8.2486, 6.18645], [2.06215, 10.31075, 4.1243], [0.0, 8.2486, 8.2486], [0.0, 10.31075, 10.31075], [2.06215, 8.2486, 10.31075], [2.06215, 10.31075, 8.2486], [4.1243, 0.0, 0.0], [4.1243, 2.06215, 2.06215], [6.18645, 0.0, 2.06215], [6.18645, 2.06215, 0.0], [4.1243, 0.0, 4.1243], [4.1243, 2.06215, 6.18645], [6.18645, 0.0, 6.18645], [6.18645, 2.06215, 4.1243], [4.1243, 0.0, 8.2486], [4.1243, 2.06215, 10.31075], [6.18645, 0.0, 10.31075], [6.18645, 2.06215, 8.2486], [4.1243, 4.1243, 0.0], [4.1243, 6.18645, 2.06215], [6.18645, 4.1243, 2.06215], [6.18645, 6.18645, 0.0], [4.1243, 4.1243, 4.1243], [4.1243, 6.18645, 6.18645], [6.18645, 4.1243, 6.18645], [6.18645, 6.18645, 4.1243], [4.1243, 4.1243, 8.2486], [4.1243, 6.18645, 10.31075], [6.18645, 4.1243, 10.31075], [6.18645, 6.18645, 8.2486], [4.1243, 8.2486, 0.0], [4.1243, 10.31075, 2.06215], [6.18645, 8.2486, 2.06215], [6.18645, 10.31075, 0.0], [4.1243, 8.2486, 4.1243], [4.1243, 10.31075, 6.18645], [6.18645, 8.2486, 6.18645], [6.18645, 10.31075, 4.1243], [4.1243, 8.2486, 8.2486], [4.1243, 10.31075, 10.31075], [6.18645, 8.2486, 10.31075], [6.18645, 10.31075, 8.2486], [8.2486, 0.0, 0.0], [8.2486, 2.06215, 2.06215], [10.31075, 0.0, 2.06215], [10.31075, 2.06215, 0.0], [8.2486, 0.0, 4.1243], [8.2486, 2.06215, 6.18645], [10.31075, 0.0, 6.18645], [10.31075, 2.06215, 4.1243], [8.2486, 0.0, 8.2486], [8.2486, 2.06215, 10.31075], [10.31075, 0.0, 10.31075], [10.31075, 2.06215, 8.2486], [8.2486, 4.1243, 0.0], [8.2486, 6.18645, 2.06215], [10.31075, 4.1243, 2.06215], [10.31075, 6.18645, 0.0], [8.2486, 4.1243, 4.1243], [8.2486, 6.18645, 6.18645], [10.31075, 4.1243, 6.18645], [10.31075, 6.18645, 4.1243], [8.2486, 4.1243, 8.2486], [8.2486, 6.18645, 10.31075], [10.31075, 4.1243, 10.31075], [10.31075, 6.18645, 8.2486], [8.2486, 8.2486, 0.0], [8.2486, 10.31075, 2.06215], [10.31075, 8.2486, 2.06215], [10.31075, 10.31075, 0.0], [8.2486, 8.2486, 4.1243], [8.2486, 10.31075, 6.18645], [10.31075, 8.2486, 6.18645], [10.31075, 10.31075, 4.1243], [8.2486, 8.2486, 8.2486], [8.2486, 10.31075, 10.31075], [10.31075, 8.2486, 10.31075], [10.31075, 10.31075, 8.2486]]}}, {"cell": "grain with one Sb", "site": "in place of one Au, 12 neighbours at 2.97 Å and the next at 4.14", "energy_from_the_grain_eV": 0.0, "k_mesh": [6, 6, 6], "energy_eV": -1414993.4290743803, "stress_GPa": [[-0.5865, -0.0, -0.0], [-0.0, -0.5865, -0.0], [-0.0, -0.0, -0.5865]], "total_site_moment_bohr_magnetons": 0.0, "start_made_by": "relaxation in the learned potential PET-OMat", "start_angstrom": {"symbols": ["Sb", "Au", "Au", "Au", "Au", "Au", "Au", "Au", "Au", "Au", "Au", "Au", "Au", "Au", "Au", "Au", "Au", "Au", "Au", "Au", "Au", "Au", "Au", "Au", "Au", "Au", "Au", "Au", "Au", "Au", "Au", "Au", "Au", "Au", "Au", "Au", "Au", "Au", "Au", "Au", "Au", "Au", "Au", "Au", "Au", "Au", "Au", "Au", "Au", "Au", "Au", "Au", "Au", "Au", "Au", "Au", "Au", "Au", "Au", "Au", "Au", "Au", "Au", "Au", "Au", "Au", "Au", "Au", "Au", "Au", "Au", "Au", "Au", "Au", "Au", "Au", "Au", "Au", "Au", "Au", "Au", "Au", "Au", "Au", "Au", "Au", "Au", "Au", "Au", "Au", "Au", "Au", "Au", "Au", "Au", "Au", "Au", "Au", "Au", "Au", "Au", "Au", "Au", "Au", "Au", "Au", "Au", "Au"], "cell": [[12.3729, 0.0, 0.0], [0.0, 12.3729, 0.0], [0.0, 0.0, 12.3729]], "positions": [[0.001142, 0.002503, 0.005775], [0.001142, 2.10021, 2.103482], [2.098848, 0.002503, 2.103482], [2.098848, 2.10021, 0.005775], [0.001142, 0.002503, 4.14094], [0.001142, 2.068311, 6.192225], [2.06695, 0.002503, 6.192225], [2.069029, 2.070391, 4.140451], [0.001142, 0.002503, 8.24351], [0.001142, 2.10021, 10.280968], [2.098848, 0.002503, 10.280968], [2.069029, 2.070391, 8.244], [0.001142, 4.137668, 0.005775], [0.001142, 6.188953, 2.071583], [2.069029, 4.137178, 2.073663], [2.06695, 6.188953, 0.005775], [0.001142, 4.140537, 4.143809], [0.001142, 6.188953, 6.192225], [2.068415, 4.130337, 6.192225], [2.068415, 6.188953, 4.133609], [0.001142, 4.140537, 8.240641], [0.001142, 6.188953, 10.312867], [2.069029, 4.137178, 10.310787], [2.068415, 6.188953, 8.250841], [0.001142, 8.240238, 0.005775], [0.001142, 10.277696, 2.103482], [2.069029, 8.240728, 2.073663], [2.098848, 10.277696, 0.005775], [0.001142, 8.237369, 4.143809], [0.001142, 10.309595, 6.192225], [2.068415, 8.247569, 6.192225], [2.069029, 10.307515, 4.140451], [0.001142, 8.237369, 8.240641], [0.001142, 10.277696, 10.280968], [2.069029, 8.240728, 10.310787], [2.069029, 10.307515, 8.244], [4.136306, 0.002503, 0.005775], [4.135817, 2.070391, 2.073663], [6.187592, 0.002503, 2.071583], [6.187592, 2.068311, 0.005775], [4.139175, 0.002503, 4.143809], [4.128975, 2.069776, 6.192225], [6.187592, 0.002503, 6.192225], [6.187592, 2.069776, 4.133609], [4.139175, 0.002503, 8.240641], [4.135817, 2.070391, 10.310787], [6.187592, 0.002503, 10.312867], [6.187592, 2.069776, 8.250841], [4.139175, 4.140537, 0.005775], [4.128975, 6.188953, 2.073048], [6.187592, 4.130337, 2.073048], [6.187592, 6.188953, 0.005775], [4.127601, 4.128962, 4.132235], [4.128878, 6.188953, 6.192225], [6.187592, 4.130239, 6.192225], [6.187592, 6.188953, 4.133511], [4.127601, 4.128962, 8.252216], [4.128975, 6.188953, 10.311402], [6.187592, 4.130337, 10.311402], [6.187592, 6.188953, 8.250939], [4.139175, 8.237369, 0.005775], [4.135817, 10.307515, 2.073663], [6.187592, 8.247569, 2.073048], [6.187592, 10.309595, 0.005775], [4.127601, 8.248944, 4.132235], [4.128975, 10.30813, 6.192225], [6.187592, 8.247667, 6.192225], [6.187592, 10.30813, 4.133609], [4.127601, 8.248944, 8.252216], [4.135817, 10.307515, 10.310787], [6.187592, 8.247569, 10.311402], [6.187592, 10.30813, 8.250841], [8.238877, 0.002503, 0.005775], [8.239366, 2.070391, 2.073663], [10.276335, 0.002503, 2.103482], [10.276335, 2.10021, 0.005775], [8.236008, 0.002503, 4.143809], [8.246208, 2.069776, 6.192225], [10.308233, 0.002503, 6.192225], [10.306154, 2.070391, 4.140451], [8.236008, 0.002503, 8.240641], [8.239366, 2.070391, 10.310787], [10.276335, 0.002503, 10.280968], [10.306154, 2.070391, 8.244], [8.236008, 4.140537, 0.005775], [8.246208, 6.188953, 2.073048], [10.306154, 4.137178, 2.073663], [10.308233, 6.188953, 0.005775], [8.247582, 4.128962, 4.132235], [8.246306, 6.188953, 6.192225], [10.306769, 4.130337, 6.192225], [10.306769, 6.188953, 4.133609], [8.247582, 4.128962, 8.252216], [8.246208, 6.188953, 10.311402], [10.306154, 4.137178, 10.310787], [10.306769, 6.188953, 8.250841], [8.236008, 8.237369, 0.005775], [8.239366, 10.307515, 2.073663], [10.306154, 8.240728, 2.073663], [10.276335, 10.277696, 0.005775], [8.247582, 8.248944, 4.132235], [8.246208, 10.30813, 6.192225], [10.306769, 8.247569, 6.192225], [10.306154, 10.307515, 4.140451], [8.247582, 8.248944, 8.252216], [8.239366, 10.307515, 10.310787], [10.306154, 8.240728, 10.310787], [10.306154, 10.307515, 8.244]]}, "relaxed_by_dft_angstrom": {"symbols": ["Sb", "Au", "Au", "Au", "Au", "Au", "Au", "Au", "Au", "Au", "Au", "Au", "Au", "Au", "Au", "Au", "Au", "Au", "Au", "Au", "Au", "Au", "Au", "Au", "Au", "Au", "Au", "Au", "Au", "Au", "Au", "Au", "Au", "Au", "Au", "Au", "Au", "Au", "Au", "Au", "Au", "Au", "Au", "Au", "Au", "Au", "Au", "Au", "Au", "Au", "Au", "Au", "Au", "Au", "Au", "Au", "Au", "Au", "Au", "Au", "Au", "Au", "Au", "Au", "Au", "Au", "Au", "Au", "Au", "Au", "Au", "Au", "Au", "Au", "Au", "Au", "Au", "Au", "Au", "Au", "Au", "Au", "Au", "Au", "Au", "Au", "Au", "Au", "Au", "Au", "Au", "Au", "Au", "Au", "Au", "Au", "Au", "Au", "Au", "Au", "Au", "Au", "Au", "Au", "Au", "Au", "Au", "Au"], "cell": [[12.3729, 0.0, 0.0], [0.0, 12.3729, 0.0], [0.0, 0.0, 12.3729]], "positions": [[0.001142, 0.002503, 0.005775], [0.001142, 2.10021, 2.103482], [2.098849, 0.002503, 2.103482], [2.098849, 2.10021, 0.005775], [0.001142, 0.002503, 4.14094], [0.001142, 2.068311, 6.192225], [2.06695, 0.002503, 6.192225], [2.06903, 2.070391, 4.14045], [0.001142, 0.002503, 8.24351], [0.001142, 2.10021, 10.280968], [2.098849, 0.002503, 10.280968], [2.06903, 2.070391, 8.244], [0.001142, 4.137668, 0.005775], [0.001142, 6.188953, 2.071583], [2.06903, 4.137178, 2.073663], [2.06695, 6.188953, 0.005775], [0.001142, 4.140537, 4.143809], [0.001142, 6.188953, 6.192225], [2.068415, 4.130337, 6.192225], [2.068415, 6.188953, 4.133609], [0.001142, 4.140537, 8.240641], [0.001142, 6.188953, 10.312867], [2.06903, 4.137178, 10.310787], [2.068415, 6.188953, 8.250841], [0.001142, 8.240238, 0.005775], [0.001142, 10.277696, 2.103482], [2.06903, 8.240728, 2.073663], [2.098849, 10.277696, 0.005775], [0.001142, 8.237369, 4.143809], [0.001142, 10.309595, 6.192225], [2.068415, 8.247569, 6.192225], [2.06903, 10.307515, 4.14045], [0.001142, 8.237369, 8.240641], [0.001142, 10.277696, 10.280968], [2.06903, 8.240728, 10.310787], [2.06903, 10.307515, 8.244], [4.136307, 0.002503, 0.005775], [4.135817, 2.070391, 2.073663], [6.187592, 0.002503, 2.071583], [6.187592, 2.068311, 0.005775], [4.139176, 0.002503, 4.143809], [4.128976, 2.069776, 6.192225], [6.187592, 0.002503, 6.192225], [6.187592, 2.069776, 4.133609], [4.139176, 0.002503, 8.240641], [4.135817, 2.070391, 10.310787], [6.187592, 0.002503, 10.312867], [6.187592, 2.069776, 8.250841], [4.139176, 4.140537, 0.005775], [4.128976, 6.188953, 2.073048], [6.187592, 4.130337, 2.073048], [6.187592, 6.188953, 0.005775], [4.127601, 4.128962, 4.132234], [4.128878, 6.188953, 6.192225], [6.187592, 4.130239, 6.192225], [6.187592, 6.188953, 4.133511], [4.127601, 4.128962, 8.252216], [4.128976, 6.188953, 10.311402], [6.187592, 4.130337, 10.311402], [6.187592, 6.188953, 8.250939], [4.139176, 8.237369, 0.005775], [4.135817, 10.307515, 2.073663], [6.187592, 8.247569, 2.073048], [6.187592, 10.309595, 0.005775], [4.127601, 8.248944, 4.132234], [4.128976, 10.30813, 6.192225], [6.187592, 8.247667, 6.192225], [6.187592, 10.30813, 4.133609], [4.127601, 8.248944, 8.252216], [4.135817, 10.307515, 10.310787], [6.187592, 8.247569, 10.311402], [6.187592, 10.30813, 8.250841], [8.238877, 0.002503, 0.005775], [8.239366, 2.070391, 2.073663], [10.276335, 0.002503, 2.103482], [10.276335, 2.10021, 0.005775], [8.236008, 0.002503, 4.143809], [8.246208, 2.069776, 6.192225], [10.308234, 0.002503, 6.192225], [10.306154, 2.070391, 4.14045], [8.236008, 0.002503, 8.240641], [8.239366, 2.070391, 10.310787], [10.276335, 0.002503, 10.280968], [10.306154, 2.070391, 8.244], [8.236008, 4.140537, 0.005775], [8.246208, 6.188953, 2.073048], [10.306154, 4.137178, 2.073663], [10.308234, 6.188953, 0.005775], [8.247582, 4.128962, 4.132234], [8.246306, 6.188953, 6.192225], [10.306769, 4.130337, 6.192225], [10.306769, 6.188953, 4.133609], [8.247582, 4.128962, 8.252216], [8.246208, 6.188953, 10.311402], [10.306154, 4.137178, 10.310787], [10.306769, 6.188953, 8.250841], [8.236008, 8.237369, 0.005775], [8.239366, 10.307515, 2.073663], [10.306154, 8.240728, 2.073663], [10.276335, 10.277696, 0.005775], [8.247582, 8.248944, 4.132234], [8.246208, 10.30813, 6.192225], [10.306769, 8.247569, 6.192225], [10.306154, 10.307515, 4.14045], [8.247582, 8.248944, 8.252216], [8.239366, 10.307515, 10.310787], [10.306154, 8.240728, 10.310787], [10.306154, 10.307515, 8.244]]}}, {"cell": "close-packed stack, pure, with no fault", "dft_version": "0.2.0", "k_mesh": [15, 15, 5], "energy_eV": -315924.10330173257, "stress_GPa": [[-0.015, 0.0, -0.0], [0.0, -0.015, -0.0], [-0.0, -0.0, -0.097]], "total_site_moment_bohr_magnetons": 0.0, "start_made_by": "the ideal lattice", "start_angstrom": {"symbols": ["Au", "Au", "Au", "Au", "Au", "Au", "Au", "Au", "Au", "Au", "Au", "Au", "Au", "Au", "Au", "Au", "Au", "Au", "Au", "Au", "Au", "Au", "Au", "Au"], "cell": [[5.832217, -0.0, -0.0], [2.916108, 5.050848, -0.0], [0.0, -0.0, 14.285955]], "positions": [[0.0, 0.0, 0.0], [1.458054, 2.525424, -0.0], [2.916108, -0.0, -0.0], [4.374163, 2.525424, -0.0], [1.458054, 0.841808, 2.380993], [2.916108, 3.367232, 2.380993], [4.374163, 0.841808, 2.380993], [5.832217, 3.367232, 2.380993], [2.916108, 1.683616, 4.761985], [4.374163, 4.20904, 4.761985], [5.832217, 1.683616, 4.761985], [7.290271, 4.20904, 4.761985], [4.374163, 2.525424, 7.142978], [2.916108, -0.0, 7.142978], [1.458054, 2.525424, 7.142978], [-0.0, -0.0, 7.142978], [5.832217, 3.367232, 9.52397], [4.374163, 0.841808, 9.52397], [2.916108, 3.367232, 9.52397], [1.458054, 0.841808, 9.52397], [7.290271, 4.20904, 11.904963], [5.832217, 1.683616, 11.904963], [4.374163, 4.20904, 11.904963], [2.916108, 1.683616, 11.904963]]}, "relaxed_by_dft_angstrom": {"symbols": ["Au", "Au", "Au", "Au", "Au", "Au", "Au", "Au", "Au", "Au", "Au", "Au", "Au", "Au", "Au", "Au", "Au", "Au", "Au", "Au", "Au", "Au", "Au", "Au"], "cell": [[5.832217, 0.0, 0.0], [2.916108, 5.050848, 0.0], [0.0, 0.0, 14.285955]], "positions": [[0.0, 0.0, 0.0], [1.458054, 2.525424, 0.0], [2.916109, 0.0, 0.0], [4.374163, 2.525424, 0.0], [1.458054, 0.841808, 2.380993], [2.916108, 3.367232, 2.380993], [4.374163, 0.841808, 2.380993], [5.832217, 3.367232, 2.380993], [2.916108, 1.683616, 4.761985], [4.374162, 4.20904, 4.761985], [5.832217, 1.683616, 4.761985], [7.290271, 4.20904, 4.761985], [4.374163, 2.525424, 7.142978], [2.916109, 0.0, 7.142978], [1.458054, 2.525424, 7.142978], [0.0, 0.0, 7.142978], [5.832217, 3.367232, 9.52397], [4.374163, 0.841808, 9.52397], [2.916108, 3.367232, 9.52397], [1.458054, 0.841808, 9.52397], [7.290271, 4.20904, 11.904963], [5.832217, 1.683616, 11.904963], [4.374162, 4.20904, 11.904963], [2.916108, 1.683616, 11.904963]]}}, {"cell": "close-packed stack, pure, with a fault", "dft_version": "0.2.0", "k_mesh": [15, 15, 5], "energy_eV": -315924.04367956345, "stress_GPa": [[0.1428, 0.0055, 0.0061], [0.0055, 0.1492, -0.0035], [0.0061, -0.0035, -0.6227]], "total_site_moment_bohr_magnetons": 0.0, "start_made_by": "the ideal lattice", "start_angstrom": {"symbols": ["Au", "Au", "Au", "Au", "Au", "Au", "Au", "Au", "Au", "Au", "Au", "Au", "Au", "Au", "Au", "Au", "Au", "Au", "Au", "Au", "Au", "Au", "Au", "Au"], "cell": [[5.832217, -0.0, -0.0], [2.916108, 5.050848, -0.0], [-1.458054, 0.841808, 14.285955]], "positions": [[0.0, 0.0, 0.0], [1.458054, 2.525424, -0.0], [2.916108, -0.0, -0.0], [4.374163, 2.525424, -0.0], [1.458054, 0.841808, 2.380993], [2.916108, 3.367232, 2.380993], [4.374163, 0.841808, 2.380993], [5.832217, 3.367232, 2.380993], [2.916108, 1.683616, 4.761985], [4.374163, 4.20904, 4.761985], [5.832217, 1.683616, 4.761985], [7.290271, 4.20904, 4.761985], [4.374163, 2.525424, 7.142978], [5.832217, 5.050848, 7.142978], [1.458054, 2.525424, 7.142978], [2.916108, 5.050848, 7.142978], [5.832217, 3.367232, 9.52397], [4.374163, 0.841808, 9.52397], [2.916108, 3.367232, 9.52397], [1.458054, 0.841808, 9.52397], [1.458054, 4.20904, 11.904963], [0.0, 1.683616, 11.904963], [4.374163, 4.20904, 11.904963], [2.916108, 1.683616, 11.904963]]}, "relaxed_by_dft_angstrom": {"symbols": ["Au", "Au", "Au", "Au", "Au", "Au", "Au", "Au", "Au", "Au", "Au", "Au", "Au", "Au", "Au", "Au", "Au", "Au", "Au", "Au", "Au", "Au", "Au", "Au"], "cell": [[5.832217, 0.0, 0.0], [2.916108, 5.050848, 0.0], [-1.458054, 0.841808, 14.285955]], "positions": [[-7.6e-05, 4.4e-05, 0.008715], [1.457978, 2.525468, 0.008715], [2.916033, 4.4e-05, 0.008715], [4.374087, 2.525468, 0.008715], [1.45807, 0.841799, 2.394103], [2.916124, 3.367223, 2.394103], [4.374178, 0.841799, 2.394103], [5.832232, 3.367223, 2.394103], [2.916099, 1.683621, 4.766628], [4.374153, 4.209045, 4.766628], [5.832208, 1.683621, 4.766628], [7.290262, 4.209045, 4.766628], [4.374172, 2.525419, 7.138335], [5.832226, 5.050843, 7.138335], [1.458063, 2.525419, 7.138335], [2.916117, 5.050843, 7.138335], [5.832201, 3.367241, 9.51086], [4.374147, 0.841817, 9.51086], [2.916093, 3.367241, 9.51086], [1.458039, 0.841817, 9.51086], [1.45813, 4.208996, 11.896248], [7.6e-05, 1.683572, 11.896248], [4.374238, 4.208996, 11.896248], [2.916184, 1.683572, 11.896248]]}}, {"cell": "close-packed stack, one Sb, with no fault", "k_mesh": [15, 15, 5], "energy_eV": -309259.1214500291, "stress_GPa": [[0.0924, -0.0, 0.0], [-0.0, 0.0924, 0.0], [0.0, 0.0, -0.1273]], "total_site_moment_bohr_magnetons": 0.0, "start_made_by": "the ideal lattice", "start_angstrom": {"symbols": ["Sb", "Au", "Au", "Au", "Au", "Au", "Au", "Au", "Au", "Au", "Au", "Au", "Au", "Au", "Au", "Au", "Au", "Au", "Au", "Au", "Au", "Au", "Au", "Au"], "cell": [[5.866158, 0.0, -0.0], [2.933079, 5.080242, -0.0], [0.0, 0.0, 14.369093]], "positions": [[0.0, 0.0, 0.0], [1.466539, 2.540121, -0.0], [2.933079, 0.0, -0.0], [4.399618, 2.540121, -0.0], [1.466539, 0.846707, 2.394849], [2.933079, 3.386828, 2.394849], [4.399618, 0.846707, 2.394849], [5.866158, 3.386828, 2.394849], [2.933079, 1.693414, 4.789698], [4.399618, 4.233535, 4.789698], [5.866158, 1.693414, 4.789698], [7.332697, 4.233535, 4.789698], [4.399618, 2.540121, 7.184547], [2.933079, 0.0, 7.184547], [1.466539, 2.540121, 7.184547], [0.0, 0.0, 7.184547], [5.866158, 3.386828, 9.579396], [4.399618, 0.846707, 9.579396], [2.933079, 3.386828, 9.579396], [1.466539, 0.846707, 9.579396], [7.332697, 4.233535, 11.974245], [5.866158, 1.693414, 11.974245], [4.399618, 4.233535, 11.974245], [2.933079, 1.693414, 11.974245]]}, "relaxed_by_dft_angstrom": {"symbols": ["Sb", "Au", "Au", "Au", "Au", "Au", "Au", "Au", "Au", "Au", "Au", "Au", "Au", "Au", "Au", "Au", "Au", "Au", "Au", "Au", "Au", "Au", "Au", "Au"], "cell": [[5.866158, 0.0, 0.0], [2.933079, 5.080242, 0.0], [0.0, 0.0, 14.369093]], "positions": [[-0.0, -0.0, 0.0], [1.466539, 2.540121, 0.0], [2.933079, -0.0, 0.0], [4.399618, 2.540121, 0.0], [1.480165, 0.854574, 2.461551], [2.933079, 3.371095, 2.461551], [4.385993, 0.854574, 2.461551], [5.866158, 3.386828, 2.41712], [2.933079, 1.693414, 4.838456], [4.402352, 4.231956, 4.816135], [5.866158, 1.696571, 4.816135], [7.329963, 4.231956, 4.816135], [4.399618, 2.540121, 7.184547], [2.933079, -0.0, 7.184547], [1.466539, 2.540121, 7.184547], [-0.0, -0.0, 7.184547], [5.866158, 3.386828, 9.530638], [4.396884, 0.848286, 9.552959], [2.933079, 3.383671, 9.552959], [1.469273, 0.848286, 9.552959], [7.319072, 4.225668, 11.907543], [5.866158, 1.709147, 11.907543], [4.413244, 4.225668, 11.907543], [2.933079, 1.693414, 11.951974]]}}, {"cell": "close-packed stack, one Sb in layer 1 from a fault", "k_mesh": [15, 15, 5], "energy_eV": -309259.1618261842, "stress_GPa": [[0.202, -0.0033, -0.015], [-0.0033, 0.1982, 0.0087], [-0.015, 0.0087, -0.0999]], "total_site_moment_bohr_magnetons": 0.0, "start_made_by": "the ideal lattice", "start_angstrom": {"symbols": ["Sb", "Au", "Au", "Au", "Au", "Au", "Au", "Au", "Au", "Au", "Au", "Au", "Au", "Au", "Au", "Au", "Au", "Au", "Au", "Au", "Au", "Au", "Au", "Au"], "cell": [[5.866158, 0.0, -0.0], [2.933079, 5.080242, -0.0], [-1.466539, 0.846707, 14.369093]], "positions": [[0.0, 0.0, 0.0], [1.466539, 2.540121, -0.0], [2.933079, 0.0, -0.0], [4.399618, 2.540121, -0.0], [1.466539, 0.846707, 2.394849], [2.933079, 3.386828, 2.394849], [4.399618, 0.846707, 2.394849], [5.866158, 3.386828, 2.394849], [2.933079, 1.693414, 4.789698], [4.399618, 4.233535, 4.789698], [5.866158, 1.693414, 4.789698], [7.332697, 4.233535, 4.789698], [4.399618, 2.540121, 7.184547], [5.866158, 5.080242, 7.184547], [1.466539, 2.540121, 7.184547], [2.933079, 5.080242, 7.184547], [5.866158, 3.386828, 9.579396], [4.399618, 0.846707, 9.579396], [2.933079, 3.386828, 9.579396], [1.466539, 0.846707, 9.579396], [1.466539, 4.233535, 11.974245], [0.0, 1.693414, 11.974245], [4.399618, 4.233535, 11.974245], [2.933079, 1.693414, 11.974245]]}, "relaxed_by_dft_angstrom": {"symbols": ["Sb", "Au", "Au", "Au", "Au", "Au", "Au", "Au", "Au", "Au", "Au", "Au", "Au", "Au", "Au", "Au", "Au", "Au", "Au", "Au", "Au", "Au", "Au", "Au"], "cell": [[5.866158, 0.0, 0.0], [2.933079, 5.080242, 0.0], [-1.466539, 0.846707, 14.369093]], "positions": [[-0.001115, 0.000644, -0.007322], [1.473077, 2.536346, 0.006201], [2.931977, 0.007555, 0.008559], [4.392525, 2.537298, 0.008559], [1.477758, 0.853705, 2.466716], [2.932628, 3.373613, 2.466716], [4.38688, 0.854061, 2.469449], [5.865709, 3.387087, 2.401038], [2.93131, 1.694435, 4.84188], [4.404993, 4.230432, 4.813852], [5.867069, 1.700314, 4.813378], [7.327177, 4.229296, 4.813378], [4.402355, 2.540344, 7.183607], [5.867333, 5.077761, 7.183607], [1.463559, 2.541842, 7.191297], [2.931769, 5.080998, 7.174938], [5.858609, 3.391186, 9.548695], [4.400471, 0.846215, 9.542661], [2.941104, 3.390966, 9.543335], [1.466968, 0.837688, 9.543335], [1.468325, 4.218068, 11.901951], [0.014287, 1.699601, 11.901951], [4.400129, 4.23324, 11.969357], [2.92131, 1.700209, 11.903802]]}}, {"cell": "close-packed stack, one Sb in layer 2 from a fault", "k_mesh": [15, 15, 5], "energy_eV": -309259.09504419455, "stress_GPa": [[0.257, -0.0049, -0.0214], [-0.0049, 0.2513, 0.0123], [-0.0214, 0.0123, -0.3975]], "total_site_moment_bohr_magnetons": 0.0, "start_made_by": "the ideal lattice", "start_angstrom": {"symbols": ["Au", "Au", "Au", "Au", "Sb", "Au", "Au", "Au", "Au", "Au", "Au", "Au", "Au", "Au", "Au", "Au", "Au", "Au", "Au", "Au", "Au", "Au", "Au", "Au"], "cell": [[5.866158, 0.0, -0.0], [2.933079, 5.080242, -0.0], [-1.466539, 0.846707, 14.369093]], "positions": [[0.0, 0.0, 0.0], [1.466539, 2.540121, -0.0], [2.933079, 0.0, -0.0], [4.399618, 2.540121, -0.0], [1.466539, 0.846707, 2.394849], [2.933079, 3.386828, 2.394849], [4.399618, 0.846707, 2.394849], [5.866158, 3.386828, 2.394849], [2.933079, 1.693414, 4.789698], [4.399618, 4.233535, 4.789698], [5.866158, 1.693414, 4.789698], [7.332697, 4.233535, 4.789698], [4.399618, 2.540121, 7.184547], [5.866158, 5.080242, 7.184547], [1.466539, 2.540121, 7.184547], [2.933079, 5.080242, 7.184547], [5.866158, 3.386828, 9.579396], [4.399618, 0.846707, 9.579396], [2.933079, 3.386828, 9.579396], [1.466539, 0.846707, 9.579396], [1.466539, 4.233535, 11.974245], [0.0, 1.693414, 11.974245], [4.399618, 4.233535, 11.974245], [2.933079, 1.693414, 11.974245]]}, "relaxed_by_dft_angstrom": {"symbols": ["Au", "Au", "Au", "Au", "Sb", "Au", "Au", "Au", "Au", "Au", "Au", "Au", "Au", "Au", "Au", "Au", "Au", "Au", "Au", "Au", "Au", "Au", "Au", "Au"], "cell": [[5.866158, 0.0, 0.0], [2.933079, 5.080242, 0.0], [-1.466539, 0.846707, 14.369093]], "positions": [[-0.015899, -0.006117, -0.052869], [1.463887, 2.556948, -0.052869], [2.944181, -0.00641, -0.05653], [4.398377, 2.540837, -0.020274], [1.466571, 0.846689, 2.390487], [2.933554, 3.386554, 2.405963], [4.3989, 0.848002, 2.405395], [5.864677, 3.386802, 2.405395], [2.94769, 1.699671, 4.855107], [4.401506, 4.217753, 4.855107], [5.854017, 1.700423, 4.85591], [7.333161, 4.233267, 4.814299], [4.400413, 2.539662, 7.234031], [5.869414, 5.078362, 7.208906], [1.468131, 2.542151, 7.204306], [2.932117, 5.077848, 7.204306], [5.869989, 3.386505, 9.571489], [4.401813, 0.84355, 9.571489], [2.930049, 3.388578, 9.570011], [1.465231, 0.847462, 9.569119], [1.470255, 4.23139, 11.940101], [-0.00075, 1.693847, 11.944029], [4.395802, 4.231285, 11.934015], [2.933119, 1.697844, 11.934015]]}}, {"cell": "close-packed stack, one Sb in layer 3 from a fault", "k_mesh": [15, 15, 5], "energy_eV": -309259.0524581449, "stress_GPa": [[0.2624, -0.0079, -0.026], [-0.0079, 0.2533, 0.015], [-0.026, 0.015, -0.5864]], "total_site_moment_bohr_magnetons": 0.0, "start_made_by": "the ideal lattice", "start_angstrom": {"symbols": ["Au", "Au", "Au", "Au", "Au", "Au", "Au", "Au", "Sb", "Au", "Au", "Au", "Au", "Au", "Au", "Au", "Au", "Au", "Au", "Au", "Au", "Au", "Au", "Au"], "cell": [[5.866158, 0.0, -0.0], [2.933079, 5.080242, -0.0], [-1.466539, 0.846707, 14.369093]], "positions": [[0.0, 0.0, 0.0], [1.466539, 2.540121, -0.0], [2.933079, 0.0, -0.0], [4.399618, 2.540121, -0.0], [1.466539, 0.846707, 2.394849], [2.933079, 3.386828, 2.394849], [4.399618, 0.846707, 2.394849], [5.866158, 3.386828, 2.394849], [2.933079, 1.693414, 4.789698], [4.399618, 4.233535, 4.789698], [5.866158, 1.693414, 4.789698], [7.332697, 4.233535, 4.789698], [4.399618, 2.540121, 7.184547], [5.866158, 5.080242, 7.184547], [1.466539, 2.540121, 7.184547], [2.933079, 5.080242, 7.184547], [5.866158, 3.386828, 9.579396], [4.399618, 0.846707, 9.579396], [2.933079, 3.386828, 9.579396], [1.466539, 0.846707, 9.579396], [1.466539, 4.233535, 11.974245], [0.0, 1.693414, 11.974245], [4.399618, 4.233535, 11.974245], [2.933079, 1.693414, 11.974245]]}, "relaxed_by_dft_angstrom": {"symbols": ["Au", "Au", "Au", "Au", "Au", "Au", "Au", "Au", "Sb", "Au", "Au", "Au", "Au", "Au", "Au", "Au", "Au", "Au", "Au", "Au", "Au", "Au", "Au", "Au"], "cell": [[5.866158, 0.0, 0.0], [2.933079, 5.080242, 0.0], [-1.466539, 0.846707, 14.369093]], "positions": [[-0.001003, 0.000579, -0.043905], [1.464652, 2.54121, -0.020243], [2.932363, -0.001555, -0.01385], [4.400607, 2.541519, -0.01385], [1.450829, 0.840303, 2.342886], [2.93077, 3.403636, 2.342886], [4.412501, 0.839269, 2.342839], [5.865865, 3.386997, 2.384341], [2.93314, 1.693379, 4.790586], [4.399631, 4.233528, 4.793036], [5.866328, 1.693625, 4.794071], [7.332599, 4.233282, 4.794071], [4.4147, 2.546876, 7.242992], [5.867849, 5.063803, 7.242992], [1.453716, 2.547524, 7.24609], [2.933725, 5.079869, 7.202831], [5.864774, 3.387627, 9.618806], [4.402424, 0.845087, 9.593155], [2.935345, 3.389884, 9.591955], [1.465026, 0.843216, 9.591955], [1.469734, 4.231527, 11.964435], [0.003336, 1.691652, 11.964435], [4.397092, 4.234994, 11.975301], [2.930204, 1.695074, 11.963127]]}}], "run_times": ["r²SCAN equation of state in the DFT code (1 atoms): 14 s on 16 vCPUs (Intel Xeon).", "vibrations with the learned potential PET-OMat (108 atoms): 68 s on 16 vCPUs (Intel Xeon).", "search for sites, and vibrations, with the learned potential PET-OMat (108 atoms): 111 s on 16 vCPUs (AMD EPYC).", "r²SCAN relaxation, 4 runs (24 to 108 atoms): 36 to 267 s each on 16 vCPUs (AMD EPYC, Intel Xeon).", "r²SCAN relaxation, 4 runs (24 atoms): 57 to 566 s each on 60 vCPUs (AMD EPYC).", "search for states of lower symmetry with the learned potential PET-OMat (24 atoms): 13 s on 16 vCPUs (AMD EPYC)."]}